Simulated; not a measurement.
{"formula": "C5H10Cl3MoO2", "space_group": "P-1", "property": "band gap and magnetic moments under pressure", "method": {"name": "r²SCAN+rVV10, from cells of slightly less and more volume with the shape and atoms relaxed, at 0 K", "program": "dft", "known_error": "In our tests of r²SCAN on nine mostly stiff crystals without moments, the gap's dE/d ln V was on average 1.0 eV from the measured one and its dE/dP 7 meV per GPa, though a soft crystal's error per GPa can be many times that, and those tests say nothing of a magnet's slopes."}, "notes": ["Its molecules, chains or layers are only weakly bound to one another, so the modulus, and any slope per GPa, is rough.", "The remaining notes are on the crystal's structure and ground state.", "Without a U, the gap in r²SCAN+rVV10 of a compound with moments on an open d shell can be several times too narrow.", "r²SCAN+rVV10 can choose the wrong magnetic order, or give one to a crystal that really has none."], "caution": "Some of these results are doubtful; see the notes after them.", "values": {"gap_slope_with_pressure_meV_per_GPa": -15.4, "gap_slope_with_log_volume_eV": 0.18, "least_direct_gap_slope_with_log_volume_eV": 0.58, "log_moment_slope_with_log_volume": 0.03, "hydrostatic_bulk_modulus_GPa": 11.4}, "structure": {"cell": {"a": 6.89, "b": 8.693, "c": 9.075, "alpha": 90.86, "beta": 106.89, "gamma": 106.81}, "sites": [["Mo", "2i", 0.1277, 0.4405, 0.339], ["H", "2i", 0.0434, 0.0875, 0.9337], ["H", "2i", 0.0789, 0.0551, 0.7562], ["H", "2i", 0.2951, 0.1028, 0.2262], ["H", "2i", 0.3095, 0.9015, 0.4185], ["H", "2i", 0.337, 0.3522, 0.9988], ["H", "2i", 0.3694, 0.3331, 0.8143], ["H", "2i", 0.3505, 0.9783, 0.0973], ["H", "2i", 0.3917, 0.7832, 0.3065], ["H", "2i", 0.4328, 0.1972, 0.9501], ["H", "2i", 0.4556, 0.9314, 0.7254], ["C", "2i", 0.0656, 0.7682, 0.2314], ["C", "2i", 0.0961, 0.1521, 0.8428], ["C", "2i", 0.2946, 0.8641, 0.2981], ["C", "2i", 0.3221, 0.2653, 0.9048], ["C", "2i", 0.3741, 0.0121, 0.2189], ["O", "2i", -0.0015, 0.3797, 0.7591], ["O", "2i", 0.3494, 0.4976, 0.2907], ["Cl", "2i", 0.1146, 0.728, 0.8798], ["Cl", "2i", 0.1624, 0.2161, 0.4716], ["Cl", "2i", 0.2472, 0.6072, 0.5808]], "relaxed_in": "r²SCAN+rVV10", "starting_structure": "a measured one from the Crystallography Open Database"}, "ground_state": {"method": "r²SCAN+rVV10", "program": "dft", "energy_above_hull_meV_per_atom": 73, "band_gap_eV": 1.61, "magnetic_order": "ferromagnetic", "kind_of_order_is_decided_in_this_method": false}, "notes_on_the_results": {"notes": ["With 2% less and more volume (steps of 0.02 in ln V), and the shape and atoms relaxed, in the same magnetic order, the pressure changes by +0.25 and −0.21 GPa, which is a bulk modulus of 11.4 GPa. Each 1% of volume changes a by 0.43%, b by 0.20% and c by 0.39%, and the angles too.", "The r²SCAN+rVV10 gap changes by −4 meV when squeezed and by +3 meV when stretched, so dE/d ln V is 0.18 eV and dE/dP is −15.4 meV per GPa.", "The least direct gap changes by −12 meV when squeezed and by +11 meV when stretched, so its dE/d ln V is 0.58 eV and its dE/dP is −50.4 meV per GPa.", "The integral of the spin density's size, which is 0.06 μB per atom, changes by −0.06% when squeezed and by +0.06% when stretched, so d ln m/d ln V is 0.03. The net moment doesn't change.", "A slope of under 1 eV in the volume is within the method's error, so even its sign is unsure.", "The remaining notes are on the crystal's structure and ground state.", "The magnetic order is undecided, since the lowest states are too close to rank with confidence.", "The gap depends on the order: in r²SCAN+rVV10 and on the same k-points, another state, with opposed spins and no net moment, has a gap that is 0.07 eV wider."]}, "run_times": {"this_property": ["r²SCAN+rVV10 relaxation in a fixed cell, 11 runs (42 atoms, 90 k-points, spin-polarised): from 19 s (1 step) to 4.1 min (11 steps) on 16 vCPUs, summing to 25 min.", "r²SCAN+rVV10 single point with band energies, 3 runs (42 atoms, 90 k-points, bands at 82 k-points, spin-polarised): 27 s to 1.8 min each on 16 vCPUs, summing to 3.2 min.", "Together these used 7.4 vCPU-hours."]}}